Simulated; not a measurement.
{"formula": "TeO2", "space_group": "P4_12_12", "property": "second-order optical susceptibility", "method": {"name": "the symmetry of the structure as r²SCAN relaxed it, within 0.03 Å", "program": "dft", "known_error": "It is exact for that structure, but the relaxation can lose a weak distortion, and can't find one that the starting structure's symmetry forbids."}, "notes": ["It is zero at low frequency, since the point group allows only d₁₄ = −d₂₅, which Kleinman's symmetry forbids there. At higher frequencies d₁₄ needn't be zero.", "The values leave out spin–orbit coupling.", "The remaining notes are on the crystal's structure and ground state.", "The gap in r²SCAN is typically 20 to 30% too narrow, by our tests."], "structure": {"cell": {"a": 4.845, "c": 7.7}, "sites": [["Te", "4a", 0.0299, 0.0299, 0], ["O", "8b", 0.1392, 0.2618, 0.1841]], "relaxed_in": "r²SCAN", "starting_structure": "a measured one from the Crystallography Open Database"}, "values": {"powder_d_pm_per_V": 0.0, "largest_d_with_pump_and_harmonic_polarised_alike_pm_per_V": 0.0}, "ground_state": {"method": "r²SCAN", "program": "dft", "energy_above_hull_meV_per_atom": 0, "magnetic_order": "none"}}